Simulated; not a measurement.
{"material": "amorphous Zr₄₃Hf₂₉Ta₂₈ oxide", "family": "optical oxide films and glasses", "design": {"base": "Zr", "second": "Ta", "second_percent": 28, "third": "Hf", "third_percent": 29, "fourth": null, "fourth_percent": 0}, "nominal_atomic_percent": {"Hf": 9.24, "O": 68.15, "Ta": 8.92, "Zr": 13.69}, "method": "One cell of this glass, which learned potentials quenched from the melt and DFT then relaxed. One cell's values scatter about the glass's. Springs kept the hot anions from pairing. So fast a quench leaves more disorder than a real glass has, and the composition may really crystallise or unmix. VASP then calculated the cells in r²SCAN+rVV10 at one k-point, without spin. A cell counts as relaxed if no force is over 0.15 eV/Å. A learned potential proposes how the ions follow a strain or a field, and directions in which it slides are pinned. That can leave one cell's modulus a fifth too high. The moduli are Voigt's averages, an upper bound. Neighbours are counted within 1.32 times the cation's usual distance to its three nearest anions, and their means are over the cations. The mean bond length averages each kind of bond's median. The formation energy is from the elements' crystals and molecules, whose runs had their own cutoff and k-meshes, with no correction. The electrons' responses are plain r²SCAN's. The spectrum is of independent electrons on a finer mesh, with the empty bands raised by HSE06's shift. Tauc's line is fitted where α is 30,000 to 200,000 per cm, and no gap is given where it ends well below the cells' lowest transitions. The index is at 633 nm, from ε∞ in a finite field, with that spectrum's dispersion.", "check_against_measurements": {"summary": "Against measurements on dense films and bulk glasses of oxides and oxynitrides, this method's mean error, and its root-mean-square error in a change, were: density 1% low and 5% (45 cases); Young's modulus 18% low and 21% (29 cases); index 1% high and 3% (34 cases); dielectric constant κ 3% low and 37% (76 cases); Tauc gap 13% low and 23% (31 cases, and 1 with no value). Over amorphous materials of all sorts, they were 1% high and 2% for 50 bond lengths, and 1% high and 13% for 53 coordination numbers. No formation energy or thermal conductivity was compared.", "properties": {"density": {"bar": "met", "least_change_taken_as_resolved": "12%"}, "Young's modulus": {"bar": "missed, with an error in a change of 21% (23% among films), against a bar of 11% and 64% for predicting no change", "least_change_taken_as_resolved": "26%"}, "refractive index": {"bar": "missed, with an error in a change of 4.1% among films, against a bar of 3.5% and 19% for predicting no change", "least_change_taken_as_resolved": "7%"}, "dielectric constant κ": {"bar": "missed, with an error in a change of 37% (45% among films), against a bar of 15% and 90% for predicting no change", "least_change_taken_as_resolved": "57%"}, "Tauc gap": {"bar": "missed, with an error in a change of 23%, against a bar of 9% and 39% for predicting no change", "least_change_taken_as_resolved": "26%"}, "mean bond length": {"bar": "missed, with an error in a change of 2.7% among films, against a bar of 2% and 22% for predicting no change", "least_change_taken_as_resolved": "4%"}, "mean coordination number": {"bar": "missed, with an error in a change of 13% (15% among films), against a bar of 10% and 69% for predicting no change", "least_change_taken_as_resolved": "17%"}}}, "known_limit": "In the comparison with measurements, five of nine films with much La or Zr had a calculated κ of 1.6 to 1.8 times the measured one, though two of LaLuO₃ had a third too little. So a rise in κ that comes from adding either may not be real.", "atoms_in_the_cell": {"Hf": 9, "O": 66, "Ta": 8, "Zr": 14}, "density_g_per_cm3": 7.695, "youngs_modulus_gpa": 161.278, "mean_coordination": 6.516, "mean_bond_length_angstrom": 2.102, "formation_energy_ev_per_atom": -3.527, "static_dielectric_constant": 24.394, "refractive_index": 2.202, "tauc_gap_ev": 4.699, "bulk_modulus_gpa": 147.514, "shear_modulus_gpa": 61.193, "electronic_dielectric_constant": 4.674, "hse06_gap_between_levels_at_gamma_ev": 4.626, "failures": [], "structure_from_the_learned_potential": {"cubic_cell_side_angstrom": 10.535, "positions_angstrom": {"Hf": [[1.755, 3.588, 7.387], [4.1, 6.097, 8.326], [7.756, 5.183, 9.089], [7.652, 10.343, 1.768], [5.69, 1.997, 9.94], [3.79, 4.235, 4.952], [1.068, 10.281, 7.289], [2.297, 1.499, 10.042], [5.413, 6.808, 3.348]], "O": [[7.079, 9.579, 10.433], [7.967, 6.036, 0.528], [10.402, 3.193, 6.734], [6.374, 1.279, 1.265], [7.965, 6.095, 5.755], [9.17, 6.099, 7.922], [9.316, 3.577, 9.267], [9.202, 0.69, 3.041], [3.891, 0.495, 2.941], [2.418, 7.369, 8.552], [9.242, 3.699, 1.417], [5.396, 3.6, 2.141], [8.414, 1.404, 5.926], [0.199, 6.649, 4.812], [3.952, 8.184, 4.218], [0.814, 1.966, 3.086], [1.567, 10.121, 9.275], [1.636, 4.528, 1.65], [4.826, 7.58, 6.961], [10.314, 8.742, 7.821], [7.444, 7.418, 9.06], [5.226, 8.497, 2.017], [7.477, 1.336, 8.85], [7.871, 8.192, 1.918], [9.243, 9.103, 4.793], [4.221, 0.445, 9.501], [9.804, 8.21, 10.163], [1.399, 8.896, 5.804], [3.836, 2.592, 0.323], [2.184, 1.561, 7.949], [9.894, 0.714, 8.098], [10.364, 8.841, 2.173], [5.657, 0.021, 6.301], [2.906, 2.528, 5.866], [1.83, 7.544, 3.154], [10.211, 6.07, 2.447], [1.552, 3.482, 9.411], [0.547, 1.972, 0.539], [6.694, 3.793, 10.271], [1.472, 10.103, 3.448], [2.081, 0.163, 1.14], [5.444, 5.995, 1.426], [5.434, 2.915, 5.064], [3.512, 5.575, 3.191], [3.36, 9.68, 7.403], [3.386, 2.825, 3.434], [0.037, 5.84, 10.404], [3.414, 4.775, 6.937], [4.863, 7.714, 9.554], [3.706, 5.183, 9.979], [5.348, 5.548, 5.044], [7.421, 2.935, 3.412], [3.388, 0.148, 5.296], [6.683, 0.167, 3.618], [2.79, 8.246, 0.705], [9.322, 0.125, 0.563], [9.244, 4.057, 4.631], [1.632, 4.55, 4.756], [7.803, 3.79, 7.092], [0.95, 5.484, 7.425], [5.04, 2.582, 8.135], [7.74, 9.225, 7.263], [0.758, 1.046, 5.487], [7.147, 5.637, 3.305], [6.101, 5.597, 8.037], [6.34, 8.34, 5.118]], "Ta": [[0.419, 8.532, 4.315], [4.487, 9.048, 5.808], [0.271, 0.414, 1.814], [1.402, 5.705, 3.28], [9.471, 7.334, 1.271], [0.139, 3.931, 0.289], [2.379, 1.327, 4.183], [8.771, 2.308, 7.854]], "Zr": [[9.868, 5.29, 6.132], [5.459, 1.86, 3.179], [9.755, 2.116, 4.507], [7.568, 10.107, 5.357], [7.08, 4.281, 4.989], [3.794, 4.488, 1.237], [7.275, 4.326, 1.767], [8.683, 9.648, 9.056], [3.214, 9.134, 2.366], [3.305, 9.035, 9.497], [6.352, 7.638, 0.327], [4.129, 1.213, 7.135], [6.952, 7.296, 6.994], [0.42, 7.028, 8.699]]}}, "structure_relaxed_by_dft": {"cubic_cell_side_angstrom": 10.515, "positions_angstrom": {"Hf": [[1.738, 3.577, 7.347], [4.082, 6.079, 8.316], [7.715, 5.16, 9.061], [7.64, 10.301, 1.771], [5.691, 1.973, 9.925], [3.785, 4.247, 4.943], [1.102, 10.274, 7.241], [2.313, 1.498, 10.021], [5.447, 6.833, 3.363]], "O": [[7.063, 9.555, 10.412], [7.967, 6.005, 0.538], [10.366, 3.182, 6.719], [6.377, 1.273, 1.276], [7.952, 6.087, 5.732], [9.13, 6.115, 7.903], [9.3, 3.582, 9.254], [9.191, 0.675, 3.023], [3.872, 0.507, 2.95], [2.398, 7.357, 8.532], [9.245, 3.671, 1.415], [5.42, 3.592, 2.155], [8.391, 1.396, 5.926], [0.185, 6.641, 4.793], [3.934, 8.158, 4.208], [0.813, 1.985, 3.089], [1.563, 10.127, 9.255], [1.639, 4.519, 1.642], [4.793, 7.561, 6.954], [10.308, 8.767, 7.794], [7.36, 7.314, 9.057], [5.213, 8.511, 2.02], [7.497, 1.304, 8.853], [7.835, 8.157, 1.928], [9.215, 9.092, 4.794], [4.23, 0.449, 9.465], [9.743, 8.197, 10.126], [1.418, 8.867, 5.768], [3.853, 2.588, 0.321], [2.207, 1.57, 7.924], [9.912, 0.745, 8.081], [10.335, 8.827, 2.158], [5.643, 0.004, 6.296], [2.89, 2.529, 5.831], [1.811, 7.535, 3.135], [10.192, 6.051, 2.443], [1.545, 3.466, 9.38], [0.566, 1.974, 0.546], [6.684, 3.778, 10.264], [1.448, 10.104, 3.435], [2.093, 0.15, 1.13], [5.437, 6.004, 1.448], [5.414, 2.908, 5.068], [3.492, 5.572, 3.204], [3.336, 9.665, 7.393], [3.383, 2.847, 3.407], [0.044, 5.846, 10.392], [3.391, 4.764, 6.92], [4.83, 7.689, 9.539], [3.712, 5.163, 9.977], [5.345, 5.555, 5.036], [7.444, 2.89, 3.438], [3.371, 0.15, 5.3], [6.676, 0.149, 3.616], [2.779, 8.204, 0.708], [9.303, 0.136, 0.543], [9.233, 4.062, 4.615], [1.612, 4.546, 4.779], [7.788, 3.791, 7.077], [0.932, 5.467, 7.423], [5.084, 2.583, 8.111], [7.708, 9.188, 7.28], [0.749, 1.043, 5.477], [7.147, 5.61, 3.303], [6.058, 5.549, 7.975], [6.314, 8.308, 5.099]], "Ta": [[0.408, 8.518, 4.287], [4.45, 9.029, 5.799], [0.273, 0.422, 1.799], [1.404, 5.685, 3.28], [9.444, 7.3, 1.257], [0.164, 3.934, 0.279], [2.377, 1.346, 4.169], [8.772, 2.311, 7.833]], "Zr": [[9.851, 5.288, 6.115], [5.464, 1.847, 3.181], [9.709, 2.117, 4.474], [7.546, 10.08, 5.374], [7.07, 4.276, 4.988], [3.814, 4.482, 1.265], [7.301, 4.301, 1.768], [8.686, 9.707, 9.043], [3.198, 9.109, 2.364], [3.279, 9.013, 9.482], [6.331, 7.617, 0.321], [4.144, 1.231, 7.112], [6.917, 7.26, 6.979], [0.39, 7.039, 8.674]]}}, "run_times": ["melt and quench on the learned potential PET-MAD-S 1.6 (with VASP's single points, to correct its pressure), 6 runs (97 to 104 atoms): 3,277 to 8,104 s each on 4 vCPUs (AMD EPYC, Intel Xeon).", "r²SCAN+rVV10 relaxation in VASP, 6 runs (97 to 104 atoms): 492 to 1,084 s each on 16 vCPUs (AMD EPYC, Intel Xeon).", "r²SCAN response to a field in VASP, 4 runs (97 to 104 atoms): 888 to 2,644 s each on 16 vCPUs (AMD EPYC, Intel Xeon).", "r²SCAN+rVV10 force constants in VASP, 4 runs (97 to 104 atoms): 425 to 994 s each on 16 vCPUs (AMD EPYC, Intel Xeon).", "r²SCAN+rVV10 elastic constants in VASP, 6 runs (97 to 104 atoms): 807 to 1,318 s each on 16 vCPUs (AMD EPYC, Intel Xeon).", "HSE06 levels in VASP, 4 runs (97 to 104 atoms): 174 to 440 s each on 16 vCPUs (AMD EPYC, Intel Xeon).", "r²SCAN optical spectrum in VASP, 4 runs (97 to 104 atoms): 926 to 1,032 s each on 16 vCPUs (AMD EPYC).", "r²SCAN response to a field in VASP (again, by damped steps, as the Born charges had missed their sum rule) (100 atoms): 3,295 s on 16 vCPUs (AMD EPYC)."]}